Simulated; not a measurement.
{"formula": "CaSc3(BO3)4", "space_group": "R32", "property": "orbital make-up of the electronic states", "method": {"name": "r²SCAN, with Löwdin's projections of the states", "program": "our DFT code", "known_error": "In our tests on 61 crystals, our DFT code and VASP agreed within 0.05 eV on a centre and 1 point on a share nine times in ten, but another choice of orbitals often changes a share by 10 to 60% of itself, and typically moves a centre by 0.1 eV, or by 0.3 for an early metal's d and 0.7 for a metal's p."}, "notes": ["Our DFT code projects the states on free atoms' orbitals, made orthogonal by Löwdin's method, and our own script averages over energy, so counts and shares are approximate.", "A shell's centre is the mean energy of the middle 80% of its filled states, over all its element's atoms, and its marks are the means around their 10% and 90% points. Its count includes its share of the bonds, so a formally empty shell has one too.", "What a shell has below the lowest energy that is counted, as in the 2s bands of N, O and F, is left out, so its count can be short.", "Energies are from the Fermi level, and states are counted down to −12 eV. A shell may have gaps between its marks, so its centre is a mean and needn't be a level. Weight in a distant band can pull a mark far out, and the centre too.", "Densities of states are of both spins, and are converged to about 5%, except beside narrow peaks and in dips. Those at the Fermi level are averaged over about 0.1 eV, so beside a steep edge they take in its tail.", "The rest of the states lies in shells that aren't named, such as most elements' outer s, or in no orbital, as between the atoms. Most metals' empty p shells aren't projected on, so their neighbours' counts and shares take in part of that weight.", "The empty d shell of Ca is projected on for the shares, and not for the counts.", "The d shells of Ca and Sc are wide enough to take in part of the neighbours' states, so their weight in the filled states and at the Fermi level can be too high.", "The remaining notes are on the crystal's structure and ground state.", "Without a U, r²SCAN can turn an insulating oxide or halide with moments into a metal.", "r²SCAN can give a metal moments that are too large, or that the real one lacks, and can choose the wrong order."], "caution": "The crystal's structure or ground state is in some doubt; see the notes after the results.", "values": {"filled_shells": {"Sc 3d": {"electrons_per_atom": 1.1, "centre_eV": -3.07, "lower_mark_eV": -5.6, "upper_mark_eV": -1.0}, "B 2p": {"electrons_per_atom": 1.0, "centre_eV": -4.24, "lower_mark_eV": -5.0, "upper_mark_eV": -2.9}, "O 2p": {"electrons_per_atom": 4.9, "centre_eV": -2.58, "lower_mark_eV": -5.4, "upper_mark_eV": -0.6}}, "states_at_the_fermi_level_per_eV_per_atom": 0.35, "mean_states_per_eV_per_atom_in_ranges_from_the_fermi_level": {"−1.5 to 0 eV": 0.72, "−0.3 to 0 eV": 0.45, "0 to 0.3 eV": 0.17, "0 to 1.5 eV": 0.033}, "shares_at_the_fermi_level_percent": {"O 2p": 95, "Sc 3d": 3, "B 2p": 1, "Ca 3d": 1, "the rest": 1}, "states_at_the_fermi_level_per_eV_per_atom_of_its_element": {"Ca 3d": 0.044, "Sc 3d": 0.063, "B 2p": 0.011, "O 2p": 0.55}}, "structure": {"cell": {"a": 9.787, "c": 7.964}, "sites": [["Ca", "3a", 0, 0, 0], ["Sc", "9d", 0.5478, 0, 0], ["B", "3b", 0, 0, 0.5], ["B", "9e", 0.4501, 0, 0.5], ["O", "9e", 0.5906, 0, 0.5], ["O", "9e", 0.86, 0, 0.5], ["O", "18f", 0.0199, 0.2119, 0.1825]], "relaxed_in": "r²SCAN", "starting_structure": "a calculated one from the Alexandria database"}, "ground_state": {"method": "r²SCAN", "program": "our DFT code", "energy_above_hull_meV_per_atom": 54, "magnetic_order": "ferromagnetic", "kind_of_order_is_decided_in_this_method": false}, "notes_on_the_results": {"notes": ["Within 1.5 eV of the Fermi level the density of states, per eV and atom and averaged over about 0.1 eV, is highest (0.94) at −0.85 eV. It stays above half of that from −2.43 to −0.33 eV, which reaches beyond those 1.5 eV. Within 1.5 eV of the Fermi level it is lowest (0.000) at the upper end of that range.", "The remaining notes are on the crystal's structure and ground state.", "The magnetic order is undecided, since no order with opposed spins was tried.", "The ground state's Fermi level lies about 0.2 eV below a gap of about 5.0 eV, with 1 hole between them for every 20 atoms. A functional without exact exchange, or a high symmetry, can spread out a carrier that the real crystal traps."]}, "run_times": {"this_property": ["Our DFT code, r²SCAN single point with density of states, 2 runs (20 atoms, 6×6×6 k-mesh, 12×12×12 k-mesh for the density of states, spin-polarised): 95 s to 2.0 min each on 16 vCPUs (AMD EPYC).", "Of these, the runs added for the analysis of the shells (methods run: r²SCAN) used 25 vCPU-minutes.", "Of these, the runs added for the analysis of the Fermi level (methods run: r²SCAN) used 32 vCPU-minutes.", "A calculation may also rest on runs that weren't added for it."]}}